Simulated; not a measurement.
{"formula": "GdInO3", "space_group": "P6_3cm", "property": "effective masses", "method": {"name": "r²SCAN without spin–orbit coupling or phonons, as the bare bands' conductivity masses, averaged over each edge's carriers at 300 K", "program": "The DFT code and BoltzTraP2 26.3.1"}, "notes": ["A carrier's mass is the harmonic mean over directions.", "The distance to the next band is the least at one k-point, among the states within 0.1 eV of the edge.", "A density-of-states mass is that of one band with both spins which would hold as many carriers.", "Spin–orbit coupling on its heavy atoms can change the masses markedly.", "The moments are held in their order, which a real crystal may have lost at 300 K. Another order, even of nearly the same energy, can halve or double a heavy mass.", "The remaining notes are on the crystal's structure and ground state.", "The gap of an oxide of Zn, Cd, In or tetravalent Sn in r²SCAN is often half the real one.", "r²SCAN can choose the wrong magnetic order, or give one to a crystal that really has none."], "caution": "Some of these results are doubtful; see the notes after them.", "structure": {"cell": {"a": 6.358, "c": 12.344}, "sites": [["Gd", "2a", 0, 0, 0], ["Gd", "4b", "1/3", "2/3", 0.0364], ["In", "6c", 0.3336, 0, 0.2709], ["O", "2a", 0, 0, 0.3], ["O", "4b", "1/3", "2/3", 0.2453], ["O", "6c", 0.3065, 0, 0.1011], ["O", "6c", 0.3609, 0, 0.4392]], "relaxed_in": "r²SCAN", "starting_structure": "a measured one from the Crystallography Open Database"}, "values": {"electron_mass_mₑ": 0.4, "electron_masses_by_direction_mₑ": {"in the ab plane": 0.39, "along c": 0.42}, "electron_density_of_states_mass_mₑ": 0.3, "effective_density_of_conduction_states_at_300_K_per_cm3": 4.1e+18, "conduction_bottom_at": "Γ", "distance_to_the_next_conduction_band_of_its_spin_eV": 0.86, "distance_to_the_conduction_bottom_of_the_other_spin_eV": 0.03, "hole_mass_mₑ": 3.1, "hole_masses_by_direction_mₑ": {"in the ab plane": 6.4, "along c": 1.5}, "hole_density_of_states_mass_mₑ": 5.0, "effective_density_of_valence_states_at_300_K_per_cm3": 2.8e+20, "valence_top_at": "M", "distance_to_the_next_valence_band_of_its_spin_eV": 0.0, "distance_to_the_valence_top_of_the_other_spin_eV": 0.04}, "ground_state": {"method": "r²SCAN", "program": "dft", "energy_above_hull_meV_per_atom": 0, "magnetic_order": "ferrimagnetic", "kind_of_order_is_decided_in_this_method": false}, "notes_on_the_results": {"notes": ["The remaining notes are on the crystal's structure and ground state.", "Learned potentials relaxed some other structures of this formula and put them higher, and DFT didn't calculate them, so one may still be lower.", "The magnetic order is undecided, since the lowest states are too close to rank with confidence.", "The gap depends on the order: in r²SCAN and on the same k-points, another state, with opposed spins and no net moment, has a gap that is 0.11 eV wider."], "on_the_method": {"known_error": "We have no test on magnets or on bands as narrow as its holes', whose masses depend strongly on the functional, and whose real carriers often hop as small polarons."}}, "run_times": {"this_property": ["r²SCAN single point with band energies, 8 runs (30 atoms, 108 k-points, spin-polarised): from 2.4 min (bands at 24 k-points) to 6.2 min (bands at 160 k-points) on 16 vCPUs, summing to 39 min.", "BoltzTraP2, band interpolation and Boltzmann transport (30 atoms, 20 bands, 335 irreducible k-points): 23 s on 4 vCPUs (AMD EPYC).", "Together these used 10 vCPU-hours."]}}